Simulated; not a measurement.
{"formula": "CsCuMn2Cl8", "space_group": "P-3", "property": "orbital make-up of the electronic states", "method": {"name": "r²SCAN+U+rVV10 (U = 1.7 eV on Mn), with Löwdin's projections of the states", "program": "our DFT code", "known_error": "In our tests on eleven compounds of Cr to Ni, VASP's U, which acts on other orbitals than our DFT code's, gave the d states 1 to 9 points more of the valence edge, in one made the lowest empty state another band's, and moved the d states' centre up by up to 0.4 eV and the anion's p down by up to 0.6 in the five where those were compared, while another choice of orbitals often changes a share by 10 to 60% of itself."}, "notes": ["Our DFT code projects the states on free atoms' orbitals, made orthogonal by Löwdin's method, and our own script averages over energy, so counts and shares are approximate.", "A shell's centre is the mean energy of the middle 80% of its filled states, over all its element's atoms, and its marks are the means around their 10% and 90% points. Its count includes its share of the bonds, so a formally empty shell has one too.", "Energies are from the valence-band top, and states are counted down to −12 eV, or −17 for Cs 5p and Cl 3p. A shell may have gaps between its marks, so its centre is a mean and needn't be a level. Weight in a distant band can pull a mark far out, and the centre too.", "The U lowers the filled states of the shell that it acts on and raises the empty ones, so these figures depend on its size.", "The shares of the highest filled and the lowest empty state are means over any states that are degenerate with them. Those within 0.3 eV can differ, since a flatter band nearby can outweigh that state.", "The rest of the states lies in shells that aren't named, such as most elements' outer s, or in no orbital, as between the atoms. Most metals' empty p shells aren't projected on, so their neighbours' counts and shares take in part of that weight.", "The empty d shell of Cs isn't projected on, so the other atoms' shares take in part of that weight.", "These states are calculated without spin–orbit coupling, which would split Cs 5p.", "The remaining notes are on the crystal's structure and ground state.", "r²SCAN binds monovalent Cu in halides too weakly against divalent Cu and the metal, by 0.3 to 0.5 eV for each Cu atom in our tests against measurement. So it makes the real CuCl, CuBr and CuI unstable, and halides with less Cu too stable.", "r²SCAN+U+rVV10 can choose the wrong magnetic order, or give one to a crystal that really has none."], "caution": "The crystal's structure or ground state is in some doubt; see the notes after the results.", "structure": {"cell": {"a": 6.274, "c": 8.903}, "sites": [["Cs", "1a", 0, 0, 0], ["Cu", "1b", 0, 0, 0.5], ["Mn", "2d", "1/3", "2/3", 0.279], ["Cl", "2d", "1/3", "2/3", 0.0223], ["Cl", "6g", -0.022, 0.2951, 0.3453]], "relaxed_in": "r²SCAN+U+rVV10 (U = 1.7 eV on Mn)", "starting_structure": "a calculated one from the Alexandria database"}, "values": {"filled_shells": {"Cs 5p": {"electrons_per_atom": 6.0, "centre_eV": -6.11, "lower_mark_eV": -6.2, "upper_mark_eV": -5.6}, "Cu 3d": {"electrons_per_atom": 9.2, "centre_eV": -3.28, "lower_mark_eV": -4.7, "upper_mark_eV": -1.6}, "Mn 3d": {"electrons_per_atom": 5.2, "centre_eV": -2.83, "lower_mark_eV": -4.2, "upper_mark_eV": -0.6}, "Cl 3p": {"electrons_per_atom": 5.6, "centre_eV": -2.14, "lower_mark_eV": -4.3, "upper_mark_eV": -0.6}}, "shares_within_0.3_eV_of_the_valence_band_top_percent": {"Cl 3p": 76, "Mn 3d": 20, "Cu 3d": 2, "the rest": 2}, "shares_within_0.3_eV_of_the_conduction_band_bottom_percent": {"Cl 3p": 58, "Cu 3d": 32, "Mn 3d": 8, "the rest": 2}, "shares_of_the_highest_filled_state_percent": {"Cl 3p": 85, "Mn 3d": 14}, "shares_of_the_lowest_empty_state_percent": {"Cl 3p": 54, "Cu 3d": 37, "Mn 3d": 7, "the rest": 3}, "other_spins_edge_below_the_valence_band_top_eV": 0.48, "other_spins_edge_above_the_conduction_band_bottom_eV": 3.87, "top_and_bottom_have_opposite_spins": false}, "ground_state": {"method": "r²SCAN+U+rVV10", "program": "our DFT code", "energy_above_hull_meV_per_atom": 83, "magnetic_order": "ferrimagnetic"}, "notes_on_the_results": {"notes": ["The highest energy at which Cs 5p holds most of the states is −5.98 eV, and the next band begins 0.75 eV above that.", "The remaining notes are on the crystal's structure and ground state.", "The electrons with a U may settle in several states, and this is the lowest that a search found in this cell.", "The crystal has moments on Cu, which has no U, and in our tests on such compounds so narrow a gap in r²SCAN+U+rVV10 was typically a seventh of HSE06's."]}, "run_times": {"this_property": ["Our DFT code, r²SCAN+U+rVV10 single point with density of states (12 atoms, 144 k-points, 700-point k-mesh for the density of states, spin-polarised): 94 s on 16 vCPUs (Intel Xeon)."]}}